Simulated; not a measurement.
{"formula": "Y2Ni4RuGa3", "space_group": "P-4m2", "property": "electric field gradients and quadrupole couplings", "method": {"name": "r²SCAN", "program": "our DFT code", "known_error": "In our tests on 74 crystals, none a known magnet or with a U, 83 quadrupole couplings lay typically 10% from the measured ones, but small ones can be far off, and in four salts with nearly degenerate d orbitals Fe's Mössbauer splittings were mostly 1.6 to 3 times too large."}, "notes": ["The gradients are for atoms at rest. Vzz is the tensor's principal value of largest size. A coupling is the size of eQVzz/h, for the isotope's tabulated quadrupole moment Q (Stone, IAEA, INDC(NDS)-0833, 2021). A site's number counts its element's sites in the structure's order.", "The gradients are those of the magnetic state, whose order, uneven filling of the orbitals or slight distortion can give a site a gradient or an asymmetry that the structure's symmetry forbids. Where it makes a site's atoms differ, the largest is given. An NQR line leaves out the hyperfine field of that order, which would split it."], "caution": "Some of these results are doubtful; see the notes after them.", "structure": {"cell": {"a": 3.914, "c": 10.287}, "sites": [["Y", "2g", 0, 0.5, 0.2516], ["Ni", "1a", 0, 0, 0], ["Ni", "1b", 0.5, 0.5, 0], ["Ni", "2g", 0, 0.5, 0.6392], ["Ru", "1c", 0.5, 0.5, 0.5], ["Ga", "1d", 0, 0, 0.5], ["Ga", "2g", 0, 0.5, 0.8701]], "relaxed_in": "r²SCAN", "starting_structure": "a calculated one from the Alexandria database"}, "values": {"sites": {"Y": {"Vzz_1e21_V_per_m2": -2.03, "asymmetry": 0.03}, "Ni1": {"Vzz_1e21_V_per_m2": -0.96, "asymmetry": 0.0, "isotope": "61Ni", "quadrupole_coupling_size_MHz": 3.74, "highest_NQR_line_MHz": 1.87}, "Ni2": {"Vzz_1e21_V_per_m2": -1.09, "asymmetry": 0.0, "isotope": "61Ni", "quadrupole_coupling_size_MHz": 4.28, "highest_NQR_line_MHz": 2.14}, "Ni3": {"Vzz_1e21_V_per_m2": 0.94, "asymmetry": 0.33, "isotope": "61Ni", "quadrupole_coupling_size_MHz": 3.67, "highest_NQR_line_MHz": 1.87}, "Ru": {"Vzz_1e21_V_per_m2": -3.69, "asymmetry": 0.0, "isotope": "101Ru", "quadrupole_coupling_size_MHz": 41.0, "highest_NQR_line_MHz": 12.3}, "Ga1": {"Vzz_1e21_V_per_m2": 0.49, "asymmetry": 0.0, "Vzz_axis": "along c", "isotope": "69Ga", "quadrupole_coupling_size_MHz": 2.04, "highest_NQR_line_MHz": 1.02}, "Ga2": {"Vzz_1e21_V_per_m2": -2.6, "asymmetry": 0.14, "Vzz_axis": "along c (towards a neighbouring Ni)", "isotope": "69Ga", "quadrupole_coupling_size_MHz": 10.8, "highest_NQR_line_MHz": 5.39}}}, "ground_state": {"method": "r²SCAN", "program": "our DFT code", "energy_above_hull_meV_per_atom": 49, "magnetic_order": "ferrimagnetic", "kind_of_order_is_decided_in_this_method": false}, "notes_on_the_results": {"notes": ["By Löwdin's projections, Ga1's p orbital along the axis of Vzz holds 0.90 electrons, and the two across it 0.85 each on average; Ga2's p orbital along the axis of Vzz holds 0.91 electrons, and the two across it 0.88 each on average. These counts move charge from anions to cations, so they compare only between sites with like neighbours, and to about 0.03 electron. In our tests an imbalance of under 0.2 electron followed the gradient poorly.", "The gradient at Ni1, Ni2 and Ni3 is less sure than the known error says. In our repeats of gradients over 0.3 × 10²¹ V/m² that passed our other checks, our DFT code's and VASP's sizes differed by over a quarter at 17 of 48 sites of Ni and 12 of 44 of Ir, against 4% of all others.", "At Y, Ni1, Ni2, Ni3 and Ru, a coarser mesh of k-points may change the gradient by up to a quarter, or by 0.04 × 10²¹ V/m² where it is small.", "The remaining notes are on the crystal's structure and ground state.", "DFT often gives a metal weak moments that the real one lacks, so this one's may not be real."]}, "run_times": {"this_property": ["Our DFT code, r²SCAN single point with electric field gradients, 2 runs (10 atoms, spin-polarised): 1.7 min (1,152 k-points) and 2.8 min (2,560 k-points) on 16 vCPUs (AMD EPYC).", "Our DFT code, r²SCAN single point (10 atoms, 648 k-points, spin-polarised): 60 s on 16 vCPUs (AMD EPYC).", "Together these used 88 vCPU-minutes."]}}